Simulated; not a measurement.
{"formula": "Ir2SnGe", "space_group": "Pmmn", "property": "Mössbauer parameters", "of": {"nucleus": "119Sn"}, "method": {"name": "r²SCAN", "program": "dft", "known_error": "In our tests its isomer shifts missed 27 measured ones by 0.12 mm/s on average, and its splittings were typically a quarter off, and too large for tin(II)."}, "notes": ["The parameters are for atoms at rest. Velocities are for the γ ray of 23.87 keV. The splitting has the sign of eQVzz, for the excited level's tabulated quadrupole moment Q of −132 mb (Stone, IAEA, INDC(NDS)-0833, 2021).", "The isomer shift is against CaSnO₃ or SnO₂, from the density at the nucleus by a straight line that is fitted to the measured shifts of 27 sites. How well it ranks similar crystals hasn't been tested.", "Spin–orbit coupling is left out, which can move the gradients at and beside Ir and Sn. In our tests it moved some heavy elements' by next to nothing, and Bi's in Bi₂Se₃ by over half.", "Where the asymmetry is near 1, the signs and Vzz's axis say little."], "structure": {"origin_choice": 2, "cell": {"a": 3.84, "b": 5.647, "c": 6.466}, "sites": [["Ir", "4e", 0.25, 0.5012, 0.2112], ["Sn", "2a", 0.25, 0.25, 0.5758], ["Ge", "2b", 0.25, 0.75, 0.8939]], "relaxed_in": "r²SCAN", "starting_structure": "a calculated one from the Open Quantum Materials Database"}, "values": {"sites": {"Sn": {"isomer_shift_mm_per_s": 1.57, "quadrupole_splitting_mm_per_s": -0.75, "Vzz_1e21_V_per_m2": 7.9, "asymmetry": 0.95, "Vzz_axis": "along b"}}}, "ground_state": {"method": "r²SCAN", "program": "dft", "energy_above_hull_meV_per_atom": 8, "magnetic_order": "none"}, "notes_on_the_results": {"notes": ["By Löwdin's projections, Sn's valence shell holds 1.41 s and 2.53 p electrons, of which the p orbital along the axis of Vzz holds 0.80 electrons, and the two across it 0.87 each on average. These counts move charge from anions to cations, so they compare only between sites with like neighbours, and to about 0.03 electron. In our tests an imbalance of under 0.2 electron followed the gradient poorly. In a few test crystals an s electron was worth about +3.6 mm/s of shift, and a p electron −0.4.", "The remaining notes are on the crystal's structure and ground state.", "The crystal's relaxation began in space group P2_1/m with 8 atoms in the primitive cell, and ended within 0.03 Å of the higher symmetry of space group Pmmn.", "The crystal lies 8 meV per atom above another structure of this formula, one built by analogy with a form of Rh₂SnGe, in space group P2_1/c."]}, "run_times": {"this_property": ["r²SCAN single point with electric field gradients, 2 runs (8 atoms): 19 s (1,320 k-points) and 38 s (2,700 k-points) on 16 vCPUs (AMD EPYC).", "r²SCAN single point (8 atoms, 648 k-points): 14 s on 16 vCPUs (AMD EPYC).", "Together these used 19 vCPU-minutes."]}}